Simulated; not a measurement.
{"guest": "B", "face": "Cu(100)", "about": "B in place of Cu, from the face inwards. That bears on whether it gathers at the face of a growing film of Cu, or is buried in it.", "method": "Plane-wave PAW DFT in VASP 6.6.1, with its usual datasets at 450 eV. rev-vdW-DF2 made the structures, from the proposals of the learned potential PET-MAD. RPBE, BEEF-vdW and r²SCAN+rVV10 are single points on those, with all lengths scaled to each one's own lattice. The face is an ideal one, in a small cell with no other defect, and energies are electronic unless they say otherwise. The slab is Cu63, 10.8 Å thick with its lowest 18 atoms held, in a cell of 0.59 nm² by 24.3 Å. Its k-mesh is 3×3 for structures and 7×7 for energies, which are extrapolated from a Gaussian smearing of 0.2 eV, and have a dipole correction. The slab's runs have no spin, and each state was tested for a magnet from one start in rev-vdW-DF2. Against rev-vdW-DF2's, lengths are +2.0% in RPBE, +1.6% in BEEF-vdW, -1.0% in r²SCAN+rVV10. The guest is counted from BH3 less 3/2 H2, in the gas, and the atom that it replaces from solid Cu.", "search": "One Cu atom was replaced in each of 4 of its planes. At each site, PET-MAD relaxed 32 starts up to 1.5 Å off the site, and DFT the lowest one or two that stayed within 2.4 Å of it and left the other atoms on theirs. Any structure in which whole planes of the film had slid was set aside, even if lower, since these values are for the unfaulted film. The guest may be lower between the atoms, on top of the face, or where a neighbour has filled the site, none of which is sought here, and nor is any barrier.", "known_errors": ["Our check against measurements, mostly quoted ones, had only lone atoms in pure metals, with no halogen and only two on a lattice site. It added the interstitials' zero-point energies. For the deepest H's energy against the enthalpy of solution in the bulk, in 14 cases (H), rev-vdW-DF2 was off by a mean 0.11 eV (24% of their mean size), and by 21% in the changes between them, which met our mark. The first figure is 42% in RPBE, 52% in BEEF-vdW and 23% in r²SCAN+rVV10. For the face's state against the deepest, beside the enthalpy of segregation, in 15 cases (C, S, Si and H), rev-vdW-DF2 was off by a mean 0.29 eV (23% of their mean size), and by 56% in the changes between them, which missed our mark. The first figure is 25% in RPBE, 25% in BEEF-vdW and 30% in r²SCAN+rVV10. Those on a lattice site were off by 0.70 eV (50%) and 0.75 eV (79%), against measurements that we had marked beforehand as weak.", "In random samples, the differences between a case's states and tops moved by a mean 0.01 eV (1% of their mean size) and at most 0.10 eV, in 174 cases, with two more k-points each way in rev-vdW-DF2. Lone atoms' formation energies then moved by a mean 0.01 eV (1% of their mean size) and at most 0.14 eV, in 171 cases. The Bader charges' grid wasn't tested.", "Our DFT code, a second code with its own datasets, differed on the energies between states and tops by a mean 0.02 eV (1% of their mean size) and at most 0.14 eV, in 122 cases, and in r²SCAN+rVV10 by a mean 0.02 eV (1% of their mean size) and at most 0.15 eV, in 122 cases. It didn't repeat the formation energies.", "On lattice sites, a larger slab moved those differences in rev-vdW-DF2 by a mean 0.11 eV (13% of their mean size) and at most 0.53 eV, in 18 cases, and the formation energies by a mean 0.09 eV (5% of their mean size) and at most 0.59 eV, in 20 cases.", "Between the atoms, a larger slab moved those differences in rev-vdW-DF2 by a mean 0.08 eV (4% of their mean size) and at most 0.37 eV, in 9 cases, and the formation energies by a mean 0.05 eV (4% of their mean size) and at most 0.20 eV, in 9 cases.", "With three times the starts, on the same potential, 1 of 119 states and 1 of 15 tops were new or over 0.05 eV lower."], "sites": [{"site_under_the_outermost_atoms_Å": 0.0, "the_guest_lies": "in the site", "formation_energy_eV": {"rev-vdW-DF2": 0.16, "RPBE": 0.41, "BEEF-vdW": 0.45, "r²SCAN+rVV10": 0.12, "range": "0.33 eV, 116% of their mean size", "signs": "agree"}, "energy_over_that_at_5.4_Å_eV": {"rev-vdW-DF2": -0.57, "RPBE": -0.65, "BEEF-vdW": -0.59, "r²SCAN+rVV10": -0.66, "range": "0.09 eV, 15% of their mean size", "signs": "agree"}, "in_rev-vdW-DF2": {"move_off_the_site_Å": 0.51, "height_over_the_clean_face's_outermost_atoms_Å": -0.51, "nearest_neighbours_Å": {"Cu": [2.16, 2.16, 2.16, 2.16, 2.24, 2.24, 2.25, 2.25]}, "bader_charge_e": -0.26, "largest_move_of_a_film_atom_Å": 0.49, "it_and_its_neighbours_Å": "B 0.00 0.00 -0.51; Cu 2.08 0.00 0.08; Cu 0.00 2.08 0.08; Cu -2.08 0.00 0.07; Cu 0.00 -2.08 0.07; Cu -1.27 1.28 -1.84; Cu -1.27 -1.28 -1.84; Cu 1.28 -1.28 -1.84; Cu 1.28 1.28 -1.84"}}, {"site_under_the_outermost_atoms_Å": 1.8, "the_guest_lies": "in the site", "formation_energy_eV": {"rev-vdW-DF2": 0.49, "RPBE": 0.75, "BEEF-vdW": 0.77, "r²SCAN+rVV10": 0.55, "range": "0.28 eV, 44% of their mean size", "signs": "agree"}, "energy_over_that_at_5.4_Å_eV": {"rev-vdW-DF2": -0.24, "RPBE": -0.31, "BEEF-vdW": -0.26, "r²SCAN+rVV10": -0.23, "range": "0.08 eV, 31% of their mean size", "signs": "agree"}, "in_rev-vdW-DF2": {"move_off_the_site_Å": 0.71, "height_over_the_clean_face's_outermost_atoms_Å": -1.8, "nearest_neighbours_Å": {"Cu": [2.12, 2.12, 2.12, 2.16, 2.16, 2.3, 2.36, 2.36]}, "bader_charge_e": -0.19, "largest_move_of_a_film_atom_Å": 0.58, "it_and_its_neighbours_Å": "B 0.00 0.00 -1.80; Cu -0.86 0.86 -3.54; Cu 1.45 0.41 -0.31; Cu -0.41 -1.45 -0.31; Cu 0.41 2.12 -1.75; Cu -2.12 -0.41 -1.75; Cu -0.99 0.99 0.02; Cu 1.62 0.63 -3.40; Cu -0.63 -1.62 -3.40"}}, {"site_under_the_outermost_atoms_Å": 3.6, "the_guest_lies": "in the site", "formation_energy_eV": {"rev-vdW-DF2": 0.73, "RPBE": 1.05, "BEEF-vdW": 1.03, "r²SCAN+rVV10": 0.81, "range": "0.32 eV, 35% of their mean size", "signs": "agree"}, "energy_over_that_at_5.4_Å_eV": {"rev-vdW-DF2": 0.0, "RPBE": -0.01, "BEEF-vdW": -0.01, "r²SCAN+rVV10": 0.03, "range": "0.04 eV, of values near zero", "signs": "too near zero to tell"}, "in_rev-vdW-DF2": {"move_off_the_site_Å": 0.44, "height_over_the_clean_face's_outermost_atoms_Å": -3.54, "nearest_neighbours_Å": {"Cu": [2.23, 2.23, 2.24, 2.27, 2.4, 2.4, 2.49, 2.49]}, "bader_charge_e": -0.26, "largest_move_of_a_film_atom_Å": 0.18, "it_and_its_neighbours_Å": "B 0.00 0.00 -3.54; Cu 0.98 -0.98 -1.80; Cu 2.21 0.29 -3.58; Cu -0.29 -2.22 -3.58; Cu 0.96 -0.97 -5.34; Cu 0.88 1.50 -1.88; Cu -1.50 -0.88 -1.88; Cu 0.89 1.52 -5.29; Cu -1.52 -0.89 -5.29"}}, {"site_under_the_outermost_atoms_Å": 5.4, "the_guest_lies": "in the site", "formation_energy_eV": {"rev-vdW-DF2": 0.72, "RPBE": 1.06, "BEEF-vdW": 1.04, "r²SCAN+rVV10": 0.78, "range": "0.34 eV, 38% of their mean size", "signs": "agree"}, "in_rev-vdW-DF2": {"move_off_the_site_Å": 0.36, "height_over_the_clean_face's_outermost_atoms_Å": -5.39, "nearest_neighbours_Å": {"Cu": [2.27, 2.27, 2.28, 2.28, 2.45, 2.45, 2.46, 2.46]}, "bader_charge_e": -0.27, "largest_move_of_a_film_atom_Å": 0.15, "it_and_its_neighbours_Å": "B 0.00 0.00 -5.39; Cu -1.02 1.02 -3.64; Cu -1.02 1.02 -7.15; Cu 0.24 2.27 -5.39; Cu -2.27 -0.24 -5.39; Cu 1.47 0.96 -3.68; Cu -0.96 -1.47 -3.68; Cu 1.48 0.96 -7.11; Cu -0.96 -1.48 -7.11"}}], "run_times": ["rev-vdW-DF2 single points on a crystal at several volumes in VASP (1 atoms): 406 s on 16 vCPUs (AMD EPYC).", "RPBE single points on a crystal at several volumes in VASP (1 atoms): 24 s on 16 vCPUs (AMD EPYC).", "BEEF-vdW single points on a crystal at several volumes in VASP (1 atoms): 333 s on 16 vCPUs (AMD EPYC).", "r²SCAN+rVV10 single points on a crystal at several volumes in VASP (1 atoms): 81 s on 16 vCPUs (AMD EPYC).", "a search with the learned potential PET-MAD, 5 runs (63 atoms): 58 to 95 s each on 16 vCPUs (AMD EPYC).", "rev-vdW-DF2 relaxation of a slab in VASP, with the learned potential PET-MAD choosing the steps, 8 runs (63 atoms): 699 to 1,353 s each on 16 vCPUs (AMD EPYC, Intel Xeon).", "rev-vdW-DF2 single point on a slab in VASP, with Bader's charges by critic2, 5 runs (63 atoms): 1,161 to 1,577 s each on 16 vCPUs (AMD EPYC, Intel Xeon).", "RPBE, BEEF-vdW and r²SCAN+rVV10 single points on a slab in VASP, 5 runs (63 atoms): 4,633 to 8,449 s each on 16 vCPUs (AMD EPYC, Intel Xeon).", "rev-vdW-DF2 test for spin in VASP, 5 runs (63 atoms): 1,002 to 2,044 s each on 16 vCPUs (AMD EPYC, Intel Xeon).", "rev-vdW-DF2 relaxation of a molecule, and its single points in four functionals, in VASP, 2 runs (2 to 4 atoms): 132 to 462 s each on 16 vCPUs (AMD EPYC)."]}